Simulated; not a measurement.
{"material": "P-6m2 TaN(10-10) on Pm-3m PrMg(100)", "family": "joints between two conductors", "design": {"substrate": "PrMg", "film": "TaN P-6m2", "fit": 1}, "method": "One abrupt interface between two stoichiometric slabs in vacuum, at 0 K, with the film strained to the substrate. Indices are on the axes of each space group's standard setting. Each crystal was relaxed beforehand in r²SCAN+rVV10 in VASP. The learned potential PET-MAD ranked its faces and endings, and with D3 chose the arrangement, and but for magnetic metals and some other magnets set the film's thinning and inner displacements and each slab's far face, which DFT holds as they are. r²SCAN+rVV10 in our DFT code (PAW, 480 eV, dipole correction) relaxed up to 6 Å on each side of the interface, and the same atoms of each slab alone, for up to three pairs of endings. The values are those of the pair with the highest work of separation less the cost of its two cuts, which is the potential's less what the bare slabs gain in DFT.", "check_against_measurements": {"summary": "The works were compared with published values for 30 pairs. The 6 pairs of solid elements, whose values rest on estimated surface energies, were 0.27 J/m² off (root mean square), but the 24 of a metal on a carbide, nitride or boride, mostly measured as liquid drops and then raised by 28% (the median by which the solid metals' calculated surface energies exceed their liquids' measured surface tensions), were 1.3 J/m² too high on average, and their differences hardly beat predicting none (1.15 against 1.26 J/m²). The work functions of 41 faces, nearly all of elements, were 0.31 eV off, and 0.11 eV too low on average. Works between other compounds, and the distance, are unchecked. About a fifth of the library was added after this comparison: most of its magnets, ordered alloys and semimetals, every crystal of over 24 atoms, and those with Pr, Nd or a noble gas.", "properties": {"work of separation": {"bar": "missed, with an error in a change of 1.18 J/m², against a bar of 0.45 and 1.44 for predicting no change", "least_change_taken_as_resolved": "1.45 J/m²"}, "contact potential": {"bar": "missed, with an error in a change of 0.41 eV, against a bar of 0.30 and 0.82 for predicting no change", "least_change_taken_as_resolved": "0.45 eV"}}}, "warnings": ["The 4f electrons of Pr are held in the core, as for a trivalent atom, by pslibrary's PAW files with an added f projector that was set by agreement with VASP.", "Nothing tests how far the two crystals would react in time, or whether this interface could be grown. Other faces, endings or oxygen contents can give very different values."], "substrate": {"formula": "PrMg", "space_group": "Pm-3m", "lattice_lengths_A": [3.909, 3.909, 3.909], "face": "(100)", "cells_in_the_ending": 1, "outer_planes_before_relaxing": "Pr, Mg at 2.0 Å", "on_the_relaxed_bare_face": "each element's outermost atom lies at a depth of 0.0 Å for Pr and 1.8 Å for Mg", "bare_work_function_eV": 2.58}, "film": {"formula": "TaN", "space_group": "P-6m2", "lattice_lengths_A": [2.931, 2.931, 2.881], "face": "(10-10)", "cells_in_the_ending": 1, "outer_planes_before_relaxing": "N, Ta at 0.8 Å, N at 2.5 Å", "on_the_relaxed_bare_face": "each element's outermost atom lies at a depth of 0.0 Å for N and 0.6 Å for Ta", "note": "The lattice lengths are the unstrained crystal's, and the bare levels the strained film's.", "bare_work_function_eV": 5.46}, "fit": "9 cells of TaN(10-10) on 5 of PrMg(100), with [1-210] along [012], in 76.4 Å² and 120 atoms; the film is strained by +1.1% and −0.6% in the plane and +0.1% along its normal", "values": {"work_of_separation_J_per_m2": 2.37, "shortest_distance_across_A": 2.37, "contact_potential_eV": 2.88}, "standard_errors": {}, "definitions": {"work_of_separation_J_per_m2": "The energy to part the interface into two relaxed slabs, with the film still strained.", "shortest_distance_across_A": "The shortest distance between an atom of the substrate and one of the film.", "contact_potential_eV": "The film's work function less the substrate's, on the bare faces that join."}, "search": ["the learned potential PET-MAD, with D3's dispersion, relaxed 32 placings of 2 pairs of endings, and has a work of separation of 2.53 J/m² for this one", "PrMg ends, before relaxing and in one cell of its face, in Pr, Mg at 2.0 Å", "TaN ends, before relaxing and in one cell of its face, in N, Ta at 0.8 Å, N at 2.5 Å", "the potential has no spin, and was given La in place of Pr"], "other_endings": ["in the same DFT with PrMg ending in Mg, Pr at 2.0 Å, which ranks 0.86 J/m² behind: contact potential +1.94 eV and work of separation 1.53 J/m², with a bare work function of 3.51 eV for PrMg and N–Mg nearest across (its joined cell's furthest atom, of Mg, moved 1.42 Å; less sure, for a rearranged joined cell and a slab that may have changed form)"], "bonding": "shortest distance across 2.37 Å (N–Pr, the film's atom first); contacts within 1.17 times their covalent radii and 0.7 Å of both atoms' shortest: N–Pr 11.8 per nm² at 2.37–3.05 Å, Ta–Pr 2.6 per nm² at 3.11–3.17 Å", "structure": {"cell_A": [[3.909, 7.819, 0.0], [-7.819, 3.909, 0.0], [0.0, 0.0, 38.4]], "symbols": "Mg Pr Mg Pr Mg Pr Mg Pr Mg Pr Mg Pr Mg Pr Mg Pr Mg Pr Mg Pr Mg Pr Mg Pr Mg Pr Mg Pr Mg Pr Ta N Ta N Ta N Ta N Ta N Ta N Ta N Ta N Ta N Ta N Ta N Ta N Ta N Ta N Ta N Ta N Ta N Ta N Ta N Ta N Ta N Ta N Ta N Ta N Ta N Ta N Ta N Ta N Ta N Ta N Ta N Ta N Ta N Ta N Ta N Ta N Ta N Ta N Ta N Ta N Ta N Ta N Ta N Ta N Ta N", "substrate_atoms": 30, "positions_from_the_learned_potential_A": [[-1.95, 5.86, 7.58], [-3.91, 3.91, 9.61], [-1.95, 5.86, 11.63], [-3.91, 3.9, 13.62], [-1.96, 5.88, 15.59], [-3.88, 3.9, 17.76], [-1.95, 9.77, 7.58], [-3.91, 7.82, 9.61], [-1.95, 9.77, 11.63], [-3.92, 7.82, 13.62], [-1.97, 9.78, 15.65], [-3.92, 7.81, 17.79], [-5.86, 5.86, 7.58], [-3.91, 11.72, 9.61], [-5.86, 5.86, 11.63], [-0.0, 0.01, 13.63], [-5.87, 5.83, 15.62], [-0.04, 0.03, 17.83], [1.96, 5.86, 7.58], [0.0, 3.91, 9.61], [1.96, 5.86, 11.63], [-0.0, 3.91, 13.64], [2.0, 5.86, 15.6], [0.02, 3.95, 17.65], [-1.95, 1.95, 7.58], [0.0, 7.82, 9.61], [-1.95, 1.95, 11.63], [-0.0, 7.82, 13.62], [-1.97, 1.95, 15.61], [-0.02, 7.76, 17.75], [0.74, 8.62, 30.82], [1.39, 6.67, 29.99], [0.09, 7.32, 28.31], [0.74, 5.36, 27.46], [0.74, 8.62, 25.77], [1.39, 6.67, 24.93], [0.08, 7.31, 23.23], [0.73, 5.36, 22.4], [-0.58, 6.01, 20.65], [1.36, 6.7, 19.91], [-1.87, 3.41, 30.82], [-1.22, 1.46, 29.99], [-2.52, 2.1, 28.31], [2.04, 7.97, 27.46], [-1.87, 3.41, 25.77], [-1.22, 1.45, 24.93], [-2.52, 2.1, 23.23], [2.04, 7.97, 22.42], [0.76, 8.63, 20.7], [-1.18, 1.42, 19.93], [-0.56, 6.02, 30.82], [0.09, 4.06, 29.99], [-1.22, 4.71, 28.31], [-0.57, 2.76, 27.46], [-0.57, 6.01, 25.77], [0.09, 4.06, 24.93], [-1.22, 4.71, 23.22], [-0.56, 2.75, 22.4], [-1.88, 3.4, 20.66], [0.08, 4.05, 19.98], [3.35, 7.32, 30.82], [-3.82, 9.28, 29.99], [2.69, 6.01, 28.31], [-4.48, 7.97, 27.46], [3.34, 7.32, 25.77], [-3.82, 9.27, 24.93], [2.69, 6.01, 23.23], [-4.48, 7.98, 22.41], [2.04, 4.72, 20.65], [-3.84, 9.28, 19.88], [0.74, 2.11, 30.82], [-6.43, 4.06, 29.99], [0.09, 0.8, 28.31], [-3.17, 10.57, 27.46], [0.74, 2.1, 25.77], [-6.43, 4.06, 24.93], [0.09, 0.8, 23.23], [-3.16, 10.57, 22.4], [3.32, 7.3, 20.74], [-6.42, 4.05, 19.89], [2.04, 4.71, 30.82], [-5.12, 6.67, 29.99], [1.39, 3.41, 28.31], [-5.78, 5.36, 27.46], [2.04, 4.71, 25.77], [-5.13, 6.67, 24.93], [1.39, 3.41, 23.22], [-5.79, 5.37, 22.41], [0.75, 2.09, 20.65], [-5.1, 6.7, 19.92], [-1.87, 9.93, 30.82], [-1.22, 7.97, 29.99], [-2.52, 8.62, 28.31], [-1.87, 6.67, 27.46], [-1.87, 9.92, 25.77], [-1.22, 7.97, 24.93], [-2.52, 8.62, 23.22], [-1.86, 6.66, 22.41], [-3.17, 7.3, 20.73], [-1.23, 7.95, 19.9], [-4.47, 4.71, 30.82], [-3.82, 2.76, 29.99], [-5.12, 3.41, 28.31], [-0.57, 9.27, 27.46], [-4.48, 4.71, 25.77], [-3.82, 2.76, 24.93], [-5.13, 3.4, 23.22], [-0.58, 9.27, 22.39], [-1.87, 9.92, 20.59], [-3.82, 2.74, 19.92], [-3.17, 7.32, 30.82], [-2.52, 5.37, 29.99], [-3.82, 6.01, 28.31], [-3.17, 4.06, 27.46], [-3.17, 7.32, 25.77], [-2.52, 5.36, 24.93], [-3.82, 6.01, 23.23], [-3.17, 4.05, 22.41], [-4.47, 4.74, 20.72], [-2.56, 5.33, 19.92]], "relaxed_positions_A": [[-1.95, 5.86, 7.58], [-3.91, 3.91, 9.61], [-1.95, 5.86, 11.63], [-3.9, 3.88, 13.59], [-2.02, 5.89, 15.52], [-3.87, 3.78, 17.6], [-1.95, 9.77, 7.58], [-3.91, 7.82, 9.61], [-1.95, 9.77, 11.63], [-3.92, 7.83, 13.57], [-1.99, 9.77, 15.57], [-3.97, 7.88, 17.64], [-5.86, 5.86, 7.58], [-3.91, 11.72, 9.61], [-5.86, 5.86, 11.63], [0.02, 0.0, 13.59], [-5.84, 5.84, 15.53], [0.07, 0.08, 17.66], [1.96, 5.86, 7.58], [0.0, 3.91, 9.61], [1.96, 5.86, 11.63], [-0.01, 3.92, 13.62], [2.02, 5.89, 15.53], [-0.01, 3.95, 17.53], [-1.95, 1.95, 7.58], [0.0, 7.82, 9.61], [-1.95, 1.95, 11.63], [-0.02, 7.8, 13.59], [-1.97, 1.91, 15.52], [-0.08, 7.73, 17.61], [0.75, 8.62, 30.74], [1.4, 6.67, 29.91], [0.1, 7.32, 28.23], [0.74, 5.36, 27.38], [0.74, 8.62, 25.7], [1.4, 6.67, 24.85], [0.09, 7.31, 23.16], [0.74, 5.36, 22.31], [-0.57, 6.01, 20.59], [1.35, 6.71, 19.88], [-1.86, 3.41, 30.74], [-1.21, 1.45, 29.91], [-2.51, 2.1, 28.23], [2.05, 7.97, 27.38], [-1.86, 3.41, 25.7], [-1.21, 1.45, 24.85], [-2.51, 2.11, 23.15], [2.04, 7.97, 22.33], [0.76, 8.63, 20.63], [-1.16, 1.42, 19.89], [-0.56, 6.02, 30.74], [0.1, 4.06, 29.91], [-1.21, 4.71, 28.23], [-0.56, 2.75, 27.38], [-0.56, 6.01, 25.7], [0.09, 4.06, 24.85], [-1.21, 4.71, 23.15], [-0.55, 2.75, 22.31], [-1.86, 3.4, 20.6], [0.09, 4.06, 19.89], [3.35, 7.32, 30.74], [-3.81, 9.27, 29.91], [2.7, 6.01, 28.23], [-4.47, 7.97, 27.38], [3.35, 7.32, 25.7], [-3.82, 9.27, 24.85], [2.7, 6.01, 23.16], [-4.47, 7.97, 22.32], [2.04, 4.73, 20.59], [-3.84, 9.27, 19.84], [0.75, 2.11, 30.74], [-6.42, 4.06, 29.91], [0.1, 0.8, 28.23], [-3.17, 10.57, 27.38], [0.74, 2.1, 25.7], [-6.42, 4.06, 24.85], [0.1, 0.8, 23.16], [-3.16, 10.57, 22.3], [3.33, 7.31, 20.65], [-6.43, 4.06, 19.85], [2.05, 4.71, 30.74], [-5.12, 6.67, 29.91], [1.4, 3.41, 28.23], [-5.77, 5.36, 27.38], [2.05, 4.71, 25.7], [-5.12, 6.67, 24.85], [1.39, 3.41, 23.15], [-5.78, 5.37, 22.31], [0.75, 2.1, 20.58], [-5.07, 6.72, 19.88], [-1.86, 9.93, 30.74], [-1.21, 7.97, 29.91], [-2.51, 8.62, 28.23], [-1.86, 6.66, 27.38], [-1.86, 9.92, 25.7], [-1.21, 7.97, 24.85], [-2.51, 8.63, 23.15], [-1.86, 6.66, 22.31], [-3.16, 7.31, 20.65], [-1.2, 7.95, 19.85], [-4.47, 4.71, 30.74], [-3.81, 2.76, 29.91], [-5.12, 3.41, 28.23], [-0.56, 9.27, 27.38], [-4.47, 4.71, 25.7], [-3.82, 2.76, 24.85], [-5.12, 3.4, 23.15], [-0.56, 9.27, 22.3], [-1.86, 9.92, 20.54], [-3.81, 2.76, 19.87], [-3.16, 7.32, 30.74], [-2.51, 5.36, 29.91], [-3.81, 6.01, 28.23], [-3.17, 4.06, 27.38], [-3.17, 7.32, 25.7], [-2.51, 5.36, 24.85], [-3.82, 6.01, 23.16], [-3.17, 4.06, 22.32], [-4.46, 4.73, 20.64], [-2.56, 5.32, 19.88]], "largest_force_eV_per_A": 0.043}, "run_times": ["structure search with the learned potential PET-MAD and D3 (120 atoms): 291 s on 16 vCPUs (AMD EPYC).", "r²SCAN+rVV10 relaxation of a slab in our DFT code, 3 runs (90 to 120 atoms): 72 to 649 s each on 16 vCPUs (Intel Xeon).", "r²SCAN+rVV10 single point of a slab in our DFT code, 3 runs (90 to 120 atoms): 75 to 275 s each on 16 vCPUs (Intel Xeon).", "r²SCAN+rVV10 relaxation of a slab in our DFT code, 2 runs (30 atoms): 177 to 196 s each on 16 vCPUs (Intel Xeon).", "r²SCAN+rVV10 single point of a slab in our DFT code, 2 runs (30 atoms): 83 to 127 s each on 16 vCPUs (AMD EPYC, Intel Xeon)."]}